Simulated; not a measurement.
{"formula": "Sr2Ni2In3", "space_group": "C2/m", "property": "plasma frequency and Fermi velocity", "method": {"name": "r²SCAN", "program": "The DFT code and BoltzTraP2 26.3.1", "known_error": "In our tests on 28 metals, its plasma frequencies missed the measured ones by 13% in the median and were mostly too high, most of all in the magnets Fe and FeSn, at 1.7 and 2.6 times the measured."}, "notes": ["BoltzTraP2 interpolated the bands from 2570 irreducible k-points. The sums over the Fermi surface are at 300 K, without spin–orbit coupling. The plasma frequency is Drude's, unscreened. All electrons are taken to have one mean free path λ, which isn't calculated. Correlations that make electrons heavier are left out."], "values": {"plasma_frequency_eV": 3.47, "rms_fermi_velocity_1e5_m_per_s": 4.79, "resistivity_times_mean_free_path_1e-16_ohm_m2": 21.6, "lowest_plasma_frequency_eV": 2.77, "highest_plasma_frequency_eV": 4.06, "resistivity_times_mean_free_path_along_best_axis_1e-16_ohm_m2": 17.2, "resistivity_times_mean_free_path_along_worst_axis_1e-16_ohm_m2": 31.7}, "structure": {"cell": {"a": 11.22, "b": 4.34, "c": 7.831, "beta": 119.7}, "sites": [["Sr", "4i", 0.3611, 0, 0.2273], ["Ni", "4i", 0.3793, 0, 0.8034], ["In", "2a", 0, 0, 0], ["In", "4i", 0.1476, 0, 0.4449]], "relaxed_in": "r²SCAN", "starting_structure": "a calculated one from the Alexandria database"}, "ground_state": {"method": "r²SCAN", "program": "dft", "energy_above_hull_meV_per_atom": 96, "magnetic_order": "none"}, "notes_on_the_results": {"notes": ["The plasma frequency is 4.06 eV along b, 3.47 at 5° from the normal to the ab plane and 2.77 at 5° from a, with a root mean square of 3.47. On their own k-mesh, these sums have 0.48 states per eV and atom at the Fermi level.", "The resistivity times λ is 17.2 × 10⁻¹⁶ Ω m² along b, 20.2 at 8° from the normal to the ab plane and 31.7 at 8° from a, with a harmonic mean of 21.6."]}, "run_times": {"this_property": ["r²SCAN single point with band energies, 8 runs (7 atoms, 288 k-points): from 11 s (bands at 357 k-points) to 27 s (bands at 1,285 k-points) on 16 vCPUs, summing to 2.1 min.", "BoltzTraP2, band interpolation and Boltzmann transport, 4 runs (7 atoms, 5 bands): from 6 s (357 irreducible k-points) to 43 s (2,570 irreducible k-points) on 4 vCPUs (AMD EPYC), summing to 67 s.", "Together these used 38 vCPU-minutes."]}}